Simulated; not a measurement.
{"formula": "Zn4P6ON12", "space_group": "I-43m", "property": "elastic stiffness", "method": {"name": "r²SCAN, from the stresses under strains of about 1% with the atoms relaxed, at 0 K", "program": "dft", "known_error": "In our tests of r²SCAN on semiconductors and insulators without moments, the bulk modulus was typically 6% from the measured one (167 crystals), and the shear modulus 4%, mostly too high (57)."}, "notes": ["The constants are the independent ones, in Voigt's notation.", "The first three moduli are a polycrystal's, as Hill's means of Reuss's and Voigt's bounds, and they give the sound speeds and the Debye temperature. The hydrostatic bulk modulus is a single crystal's, in the limit of zero pressure. The minimum conductivity is Cahill's estimate of what vibrations alone would carry in the same solid fully disordered, at high temperature, and isn't the crystal's.", "An elastically stable crystal can still have unstable vibrations.", "The remaining notes are on the crystal's structure and ground state.", "The gap in r²SCAN is typically 20 to 30% too narrow, by our tests."], "values": {"bulk_modulus_GPa": 169, "shear_modulus_GPa": 91.2, "young_modulus_GPa": 232, "poisson_ratio": 0.27, "elastically_stable": true, "elastic_constants_GPa": {"C11": 264, "C12": 121, "C44": 108}, "density_g_per_cm3": 4.06, "hydrostatic_bulk_modulus_GPa": 169, "bulk_modulus_bounds_GPa": [169, 169], "shear_modulus_bounds_GPa": [89.3, 93.1], "universal_anisotropy_index": 0.21, "bulk_over_shear_modulus": 1.85, "young_moduli_along_x_y_z_GPa": [187, 187, 187], "linear_compressibilities_along_x_y_z_per_TPa": [1.97, 1.97, 1.97], "longitudinal_sound_speed_km_per_s": 8.46, "transverse_sound_speed_km_per_s": 4.74, "mean_sound_speed_km_per_s": 5.28, "debye_temperature_K": 701, "minimum_lattice_thermal_conductivity_W_per_m_K": 2.0}, "structure": {"cell": {"a": 8.023}, "sites": [["Zn", "8c", 0.1483, 0.1483, 0.1483], ["P", "12d", 0.25, 0.5, 0], ["O", "2a", 0, 0, 0], ["N", "24g", 0.1374, 0.1374, 0.4015]], "relaxed_in": "r²SCAN", "starting_structure": "a calculated one from the Materials Project"}, "ground_state": {"method": "r²SCAN", "program": "dft", "energy_above_hull_meV_per_atom": 0, "magnetic_order": "none"}, "run_times": {"this_property": ["r²SCAN relaxation in a fixed cell for the elastic constants, 3 runs (23 atoms, 5×5×5 k-mesh): from 10 s (1 step) to 57 s (6 steps) on 16 vCPUs (AMD EPYC), summing to 2.0 min."]}}